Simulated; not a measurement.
{"formula": "Ba6As3O", "space_group": "Cmc2_1", "property": "Bader charges", "method": {"name": "r²SCAN+rVV10, with Bader's analysis of the density", "program": "our DFT code", "known_error": "In our tests on over 100 crystals, our DFT code's and VASP's mean charges of an element differed by 0.01 e in the median, and by about 0.3 e at most, in perchlorates, where our DFT code's match a calculation with all the electrons."}, "notes": ["Sites are numbered by element in the order of the structure's list, and are given only where an element's atoms differ by 0.05 e or more.", "A Bader charge is not an oxidation state: in a salt it's usually smaller, and in an alloy it also counts how the atoms share the space.", "Our own script averages the atoms' charges, and gives any maximum of the density on a bond between two like atoms of a non-metal or metalloid to those atoms.", "Electrons between the atoms, as in an electride, count as an atom's unless the density has a maximum there.", "The remaining notes are on the crystal's structure and ground state.", "r²SCAN+rVV10 can give a metal moments that are too large, or that the real one lacks, and can choose the wrong order."], "caution": "The crystal's structure or ground state is in some doubt; see the notes after the results.", "values": {"mean_charges_e": {"Ba": 1.24, "As": -1.96, "O": -1.47}, "charges_of_unlike_sites_e": {"Ba1": 1.33, "Ba2": 1.27, "Ba3": 1.27, "Ba4": 1.16, "As1": -2.01, "As2": -1.94}, "mean_basin_volumes_Å3": {"Ba": 33.8, "As": 51.3, "O": 21.3}, "electrons_outside_the_atoms_per_formula_unit": 0.1}, "structure": {"cell": {"a": 12.676, "b": 15.778, "c": 7.624}, "sites": [["Ba", "4a", 0, 0.0394, 0], ["Ba", "4a", 0, 0.2118, 0.4726], ["Ba", "8b", 0.1502, 0.2598, 0.9932], ["Ba", "8b", 0.1534, 0.4836, 0.4587], ["As", "4a", 0, 0.3788, 0.7374], ["As", "8b", 0.1811, 0.1049, 0.69], ["O", "4a", 0, 0.1807, 0.1399]], "relaxed_in": "r²SCAN+rVV10", "starting_structure": "a calculated one from the Alexandria database"}, "ground_state": {"method": "r²SCAN+rVV10", "program": "our DFT code", "energy_above_hull_meV_per_atom": 73, "magnetic_order": "ferromagnetic", "kind_of_order_is_decided_in_this_method": false}, "notes_on_the_results": {"notes": ["The density has maxima away from the nuclei, whose 0.10 electrons per formula unit belong to no atom.", "The remaining notes are on the crystal's structure and ground state.", "The magnetic order is undecided, since no order with opposed spins was tried."]}, "run_times": {"this_property": ["Our DFT code, r²SCAN+rVV10 single point with Bader charges (20 atoms, 120 k-points, spin-polarised): 2.7 min on 16 vCPUs (AMD EPYC)."]}}